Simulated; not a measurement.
{"formula": "FeS2", "space_group": "Pa-3", "property": "the elastic constants, and the bulk, shear and Young's moduli", "method": {"name": "small strains, starting from the crystal as relaxed in OFR2", "program": "VASP 6.6.1", "run_in": "OFR2", "as_run": ["VASP strained the relaxed crystal, in OFR2."], "in_general": "The cell is strained slightly along each independent direction, its atoms are relaxed, and the elastic constants are read from the stresses, in the ground state's own method and magnetic order. The moduli are Hill's means for a dense polycrystal at 0 K. They say how a perfect crystal gives at first, and nothing of when it yields or breaks. Our DFT code, VASP or ABINIT gives the forces and stresses, and our own scripts fit the constants to them. Outside our DFT code they also relax the atoms, and they correct VASP's stress for its cutoff."}, "notes": ["VASP strained the relaxed crystal, in OFR2."], "values": {"bulk_modulus_in_GPa": 166, "shear_modulus_in_GPa": 143, "Young's_modulus_in_GPa": 334}, "structure": {"cell": {"a": 5.38}, "sites": [["Fe", "4a", 0, 0, 0], ["S", "8c", 0.3829, 0.3829, 0.3829]], "relaxed_in": "OFR2", "starting_structure": "a measured one from the Crystallography Open Database"}, "notes_on_the_results": {"notes": ["Elastic constants in GPa (atoms relaxed under strains of about 1%): C₁₁ = 419, C₁₂ = 39.1, C₄₄ = 118.", "A polycrystal, by Hill's mean: bulk modulus 166 GPa, shear modulus 143 GPa, Young's modulus 334 GPa, Poisson's ratio 0.16."]}, "run_times": {"this_calculation": ["The learned potential PET-OMat, finite-difference Hessian to precondition DFT's relaxation, 2 runs (12 atoms): 8 s each on 4 vCPUs (AMD EPYC).", "VASP, OFR2 relaxation in a fixed cell for the elastic constants, 2 runs (12 atoms, 432 k-points, 2 steps): 6.1 to 8.9 min each on 32 vCPUs (AMD EPYC).", "Together these used 8.0 vCPU-hours."]}}